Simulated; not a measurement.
{"material": "amorphous La₀.₉Hf₀.₁O₁.₅₅ on SiGe", "family": "amorphous insulators on silicon, germanium and other cubic channels", "design": {"channel": "SiGe", "host": "La", "guest": "Hf", "share": 0.1, "nitrogen": 0}, "what": "band alignment of amorphous La₀.₉Hf₀.₁O₁.₅₅ and SiGe(001), as the mean of 10 stacks", "method": "A stack is periodic, with two abrupt interfaces on SiGe(001), and has no native oxide, interlayer, hydrogen or fixed charge. The insulator has just enough extra anions to take the electrons of the faces' cut bonds. The channel is an unstrained, ordered cell of eight atoms, and not a random alloy. The insulator was melted and quenched between the faces by the learned potential PET-MAD, with every mass set to 25 u, under restraints that keep the channel whole, its back bonds free of anions, the anions apart and the film unpolarised. Then r²SCAN relaxed it for up to about eight steps at one k-point, with the channel's inner planes held, and lined up the two sides by the potentials at their atoms. The insulator's edges are medians over 6 cells of the glass alone, which PET-MAD quenched and r²SCAN relaxed. They are from PBE0 with 1/ε∞ of exact exchange, in one snapshot of PET-MAD's zero-point and 300 K vibrations. The channel's edges are HSE06's at r²SCAN's lattice, with the valence edge raised as spin–orbit coupling raises r²SCAN's. The code is our DFT code, but for the channel's lattice and spin–orbit shift and the glass's ε∞, which are VASP's. The optical permittivity is from r²SCAN in VASP.", "check_against_measurements": {"summary": "This method failed its check, against internal photoemission from one group on 12 channels and photoemission from seven groups on silicon. Between channels, a change in the insulator's conduction edge over the channel's valence edge was 0.68 eV off (root mean square), where 0.5 was allowed and predicting no change gives 0.70. A change of insulator was 0.69 eV off for electrons, against 0.64, and 0.87 for holes, against 0.92. Without silica, both were about twice as far off as predicting no change. Against internal photoemission, the conduction edges of insulators other than silica lay 0.5 eV too low on silicon, on average, and 0.5 eV too high on germanium. Barriers for holes were 0.7 eV too high on average, and Al₂O₃'s and HfO₂'s on silicon 0.9 to 2.3 eV too high. Nine of the alloy channels weren't compared, SiGe among them. The channel's gap, which the barrier for electrons subtracts, is unchecked, as are the density, the permittivity and the bonds.", "properties": {}}, "caveats": ["The potential feels no long-range field, and it sets where the ions near the interface end up, and so the interface's dipole. Melting eight pairs again in r²SCAN moved their mean barriers by up to 0.7 eV, and the standard errors leave that out.", "A stack has a gap if r²SCAN gives it over 0.3 eV at its one k-point. The others are averaged in, and the mean is unsound if they are the majority.", "By our own rule, a cell is partly crystallised if its cations' strongest Bragg peak is over half a perfect crystal's. Glassy ones have 0.15 to 0.4 of it, and some lie between.", "The hybrid's gaps of these glasses can miss those of real films by about 2 eV either way. Silica's is 9.9 eV against a measured 8.9 (Afanas'ev and Stesmans, 2000)."], "percent_of_stacks_with_a_gap": 80.0, "channel_gap_ev": 0.881, "values": {"electron_barrier_ev": 2.165, "hole_barrier_ev": 2.112, "insulator_gap_ev": 5.158, "density_g_cm3": 6.406, "optical_permittivity": 4.188}, "standard_errors_of_sampling": {"electron_barrier_ev": 0.182, "hole_barrier_ev": 0.121, "insulator_gap_ev": 0.164, "density_g_cm3": 0.056, "optical_permittivity": 0.036}, "standard_deviation_between_stacks_ev": 0.333, "with_the_glass_edges_from": {"r2scan": {"electron_barrier_ev": 1.597, "hole_barrier_ev": 1.304}, "hse06": {"electron_barrier_ev": 1.918, "hole_barrier_ev": 1.972}, "dielectric_dependent_pbe0_at_rest": {"electron_barrier_ev": 2.242, "hole_barrier_ev": 2.292}}, "partly_crystallised_but_counted_with_the_rest": {"stacks": "2 of 10", "cells_of_the_glass": "2 of 6"}, "definitions": "The barrier for holes is the channel's valence edge less the insulator's, and that for electrons is the insulator's conduction edge less the channel's. By our own rule, the glass's valence edge passes over one filled level for every 20 anions, which in oxides usually puts it 0.2 to 0.7 eV under the highest, and with nitrogen can put it further. Its conduction edge passes over up to as many empty levels that are spread over fewer than ten atoms.", "run_times": ["r²SCAN and HSE06 on the channel's crystal in our DFT code (8 atoms): 40 s on 16 vCPUs (AMD EPYC).", "melt, quench and vibrations of the glass with PET-MAD, 6 runs (92 atoms): 702 to 2,034 s each on 4 vCPUs (AMD EPYC, Intel Xeon).", "r²SCAN relaxation of the glass in our DFT code, 6 runs (92 atoms): 170 to 773 s each on 16 vCPUs (AMD EPYC, Intel Xeon).", "levels of the glass in our DFT code, once with HSE06 and twice with dielectric-dependent PBE0, 6 runs (92 atoms): 469 to 843 s each on 16 vCPUs (AMD EPYC, Intel Xeon).", "melt and quench of the insulator on the channel with PET-MAD, 10 runs (206 atoms): 368 to 1,151 s each on 16 vCPUs (AMD EPYC, Intel Xeon).", "r²SCAN relaxation of the stack in our DFT code, 10 runs (206 atoms): 172 to 682 s each on 16 vCPUs (AMD EPYC, Intel Xeon)."]}